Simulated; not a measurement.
{"formula": "Rb3Cu5O4", "space_group": "P2_1/c", "property": "relaxed structure and formation energy", "method": {"name": "r²SCAN", "program": "dft", "known_error": "On oxides and halides in our tests, it missed measured formation enthalpies by 0.07 eV per atom and volumes by 1% on average. Its competing phases and elements may have used any of our builds. Put on one zero, their energies agreed within 0.13 meV per atom in nine of ten, but about one magnetic run in fifty ended in another state."}, "notes": ["A learned potential took the relaxation's first steps, and DFT finished it. No distortion of lower symmetry was looked for, except any that an order of spins or orbitals brings, so the crystal may be unstable against one.", "The hull is built from a list of measured and predicted phases of these elements, in the same method. Most of those were relaxed by a learned potential and then loosely by DFT, which in a few left the potential's cell as it was.", "In our tests the cohesive energies of 22 transition metals missed by 0.4 eV per atom on average, and a compound carries its elements' errors in proportion.", "A label such as Rb1 counts that element's sites, in the structure's order.", "The formation energy is relative to bcc Rb, fcc Cu and O₂ molecules.", "Our list of phases has no other structure of this formula, so none was compared.", "r²SCAN binds monovalent Cu in oxides too weakly against divalent Cu and the metal, by about 0.1 eV for each Cu atom in our test against measurement. So it makes Cu₂O unstable against CuO and Cu, though the real one is stable.", "r²SCAN puts Cu's and Ag's filled d levels too high, so such a compound's gap is typically 0.8 to 1.5 eV too narrow, and can close."], "structure": {"cell": {"a": 9.871, "b": 7.352, "c": 14.33, "beta": 106.63}, "sites": [["Rb", "4e", 0.1016, 0.1654, 0.0923], ["Rb", "4e", 0.2714, 0.7154, 0.0821], ["Rb", "4e", 0.3245, 0.0856, 0.8936], ["Cu", "4e", 0.0631, 0.6725, 0.7425], ["Cu", "4e", 0.0655, 0.0807, 0.3779], ["Cu", "4e", 0.2992, 0.5577, 0.8647], ["Cu", "4e", 0.4318, 0.0503, 0.234], ["Cu", "4e", 0.461, 0.198, 0.6208], ["O", "4e", 0.0048, 0.1912, 0.8882], ["O", "4e", 0.1326, 0.6528, 0.8758], ["O", "4e", 0.3934, 0.0719, 0.1029], ["O", "4e", 0.4707, 0.0363, 0.3661]], "relaxed_in": "r²SCAN", "before_relaxation": {"source": "a calculated one from the Materials Project", "space_group": "P2_1/c", "cell": {"a": 9.853, "b": 7.347, "c": 14.329, "beta": 106.72}, "sites": [["Rb", "4e", 0.1024, 0.1649, 0.0928], ["Rb", "4e", 0.2706, 0.7146, 0.0813], ["Rb", "4e", 0.3243, 0.0863, 0.8936], ["Cu", "4e", 0.0619, 0.672, 0.7421], ["Cu", "4e", 0.0657, 0.0813, 0.3784], ["Cu", "4e", 0.2986, 0.5577, 0.8638], ["Cu", "4e", 0.4334, 0.049, 0.2339], ["Cu", "4e", 0.4606, 0.1991, 0.6207], ["O", "4e", 0.0059, 0.1896, 0.889], ["O", "4e", 0.1318, 0.6533, 0.8757], ["O", "4e", 0.3942, 0.0696, 0.1025], ["O", "4e", 0.4714, 0.0362, 0.3663]]}}, "values": {"formation_energy_eV_per_atom": -0.938, "energy_above_hull_meV_per_atom": 0, "cohesive_energy_eV_per_atom": 3.69, "band_gap_eV": 1.84, "gap_is_direct": true, "least_direct_gap_eV": 1.84, "density_g_per_cm3": 4.25, "volume_Å3_per_atom": 20.76, "magnetic_order": "none", "dimensions_of_bonding": 3, "is_polar": false, "nearest_neighbours_Å": {"Cu–O": 1.8, "Rb–O": 2.77}, "neighbours": {"Rb1 and Rb2": "4 O at 2.77 to 2.96 Å [RbO₄, with angles of 90 to 161°]", "Rb3": "5 O (4 at 2.88 to 3.23 and 1 at 3.67 Å) and 5 Cu at 3.50 to 3.59 Å", "Cu1, Cu2, Cu4 and Cu5": "2 O at 1.80 to 1.84 Å (176 to 180° apart) and 3 Cu at 2.53 to 2.74 Å", "Cu3": "2 O at 1.82 and 1.84 Å (175° apart) and 4 Cu at 2.54 to 2.69 Å", "O1 and O3": "2 Cu at 1.80 to 1.81 Å (89 to 91° apart) and 4 Rb at 2.81 to 3.23 Å [OCu₂Rb₄ octahedron, uneven bonds, angles 80 to 99°]", "O2": "3 Cu at 1.84 Å and 3 Rb (1 at 2.82, 1 at 2.92 and 1 at 3.67 Å) [OCu₃Rb₃ octahedron, uneven bonds, angles 73 to 101°]", "O4": "3 Cu (2 at 1.82 and 1 at 1.84 Å) and 2 Rb at 2.77 and 3.21 Å [OCu₃Rb₂ square pyramid]"}, "shortest_distances_of_other_pairs_Å": {"Rb–Cu": 3.37, "Rb–Rb": 3.73}, "lowest_mixture_of_other_formulas": [{"formula": "RbCuO", "space_group": "I4/mmm", "share_of_atoms": 0.75, "formation_energy_eV_per_atom": -1.06, "structure_is_from": "the Materials Project"}, {"formula": "CuO", "space_group": "C2/c", "share_of_atoms": 0.167, "formation_energy_eV_per_atom": -0.771, "structure_is_from": "the Materials Project"}, {"formula": "Cu", "share_of_atoms": 0.083}], "energy_above_that_mixture_meV_per_atom": -14}, "notes_on_the_results": {"notes": ["The relaxed crystal is itself among the listed phases, one from the Materials Project, and the Materials Project or the COD lists a sample in its space group.", "No moments survive from a start with parallel spins.", "The band gap is direct, at Γ. The valence bands are as high at a point near k = (0.17, 0, −0.33), to within 0.01 eV. Here k is in the reciprocal axes of the conventional cell."]}, "run_times": {"relaxation_and_ground_state": ["The learned potential PET-MAD, first guess at the structure, which DFT may not use (48 atoms): 16 s on 4 vCPUs (AMD EPYC).", "r²SCAN single point, 2 runs (48 atoms): 16 s (36 k-points) and 29 s (12 k-points, spin-polarised) on 16 vCPUs.", "r²SCAN relaxation (48 atoms, 12 k-points, 4 steps): 13 s on 16 vCPUs (AMD EPYC).", "r²SCAN single point with band energies, 2 runs (48 atoms, 12 k-points): 22 s (bands at 15 k-points) and 50 s (bands at 55 k-points) on 16 vCPUs.", "Together these used 36 vCPU-minutes."]}}